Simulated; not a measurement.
{"formula": "Fe9ZnSi2", "space_group": "I4/mmm", "property": "Bader charges", "method": {"name": "r²SCAN, with Bader's analysis of the density", "program": "our DFT code", "known_error": "In our tests on over 100 crystals, our DFT code's and VASP's mean charges of an element differed by 0.01 e in the median, and by about 0.3 e at most, in perchlorates, where our DFT code's match a calculation with all the electrons."}, "notes": ["Sites are numbered by element in the order of the structure's list, and are given only where an element's atoms differ by 0.05 e or more.", "A Bader charge is not an oxidation state: in a salt it's usually smaller, and in an alloy it also counts how the atoms share the space.", "Our own script averages the atoms' charges, and gives any maximum of the density on a bond between two like atoms of a non-metal or metalloid to those atoms.", "Electrons between the atoms, as in an electride, count as an atom's unless the density has a maximum there.", "The remaining notes are on the crystal's structure and ground state.", "r²SCAN puts the magnetic metals Cr, Fe and Co too low in energy beside many of their compounds, so one that has been made can seem unstable, most of all where that element is among its competing phases.", "r²SCAN can give a metal moments that are too large, or that the real one lacks, and can choose the wrong order."], "structure": {"cell": {"a": 3.828, "c": 18.911}, "sites": [["Fe", "2a", 0, 0, 0], ["Fe", "4d", 0, 0.5, 0.25], ["Fe", "4e", 0, 0, 0.329], ["Fe", "8g", 0, 0.5, 0.0871], ["Zn", "2b", 0, 0, 0.5], ["Si", "4e", 0, 0, 0.1703]], "relaxed_in": "r²SCAN", "starting_structure": "a calculated one, made by putting other elements into a structure from the Materials Project or the Crystallography Open Database and relaxing it with the learned potential PET-OMat"}, "values": {"mean_charges_e": {"Fe": 0.05, "Zn": -0.07, "Si": -0.21}, "charges_of_unlike_sites_e": {"Fe1": 0.03, "Fe2": -0.04, "Fe3": 0.15, "Fe4": 0.06}, "mean_basin_volumes_Å3": {"Fe": 11.2, "Zn": 12.0, "Si": 12.9}}, "ground_state": {"method": "r²SCAN", "program": "our DFT code", "energy_above_hull_meV_per_atom": 36, "magnetic_order": "ferromagnetic"}, "run_times": {"this_property": ["Our DFT code, r²SCAN single point with Bader charges (12 atoms, 675 k-points, spin-polarised): 43 s on 16 vCPUs (Intel Xeon)."]}}